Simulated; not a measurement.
{"formula": "Sr3Al3Ge2SbO14", "space_group": "P321", "property": "Seebeck coefficient against doping and temperature", "of": {"carriers": "holes"}, "method": {"name": "Boltzmann equation at a constant relaxation time, on HSE06's bands with spin–orbit coupling, as our own script fitted them to its levels and r²SCAN's", "program": "The DFT code and BoltzTraP2 26.3.1"}, "notes": ["BoltzTraP2 interpolated the bands from 51 k-points that symmetry leaves distinct, and misses further points near the edges by about 5 meV.", "Each mass is that of one parabolic band with as many holes and the same conductivity or Seebeck coefficient.", "The values without an axis are for grains of all orientations side by side.", "While one sign of carrier conducts, the coefficient depends on how the relaxation time changes with energy, and not on its length. The second set of values has scattering in proportion to the density of states, which in doped crystals missed measurements by more, nearly always falling short, and sometimes had the wrong sign.", "Doping only moves the Fermi level in the static crystal's bands, which is crude at 10²¹ per cm³. Phonon drag and polarons are left out, and whether the crystal can be so doped or so heated isn't calculated.", "The remaining notes are on the crystal's structure and ground state.", "The gap in r²SCAN is typically 20 to 30% too narrow, by our tests."], "caution": "Some of these results are doubtful; see the notes after them.", "values": {"net_doping_per_cm3": [1e+18, 1e+19, 1e+20, 1e+21], "seebeck_coefficient_microvolt_per_K": {"300 K": [748, 550, 354, 166], "600 K": [814, 615, 417, 220], "900 K": [842, 644, 446, 247]}, "seebeck_coefficient_with_scattering_by_density_of_states_microvolt_per_K": {"300 K": [660, 463, 271, 118], "600 K": [785, 587, 390, 205], "900 K": [829, 630, 432, 237]}, "seebeck_coefficient_by_axis_microvolt_per_K": {"a": {"300 K": [732, 534, 338, 152], "600 K": [799, 601, 403, 206], "900 K": [832, 634, 435, 237]}, "c": {"300 K": [758, 560, 363, 174], "600 K": [821, 623, 424, 227], "900 K": [847, 649, 450, 251]}}, "conductivity_over_relaxation_time_1e18_per_ohm_m_s": {"300 K": [0.0048, 0.048, 0.48, 4.2], "600 K": [0.0034, 0.034, 0.34, 3.1], "900 K": [0.0027, 0.027, 0.27, 2.6]}, "conductivity_over_relaxation_time_by_axis_1e18_per_ohm_m_s": {"a": {"300 K": [0.0027, 0.027, 0.27, 2.2], "600 K": [0.0017, 0.017, 0.17, 1.5], "900 K": [0.0013, 0.013, 0.13, 1.2]}, "c": {"300 K": [0.009, 0.09, 0.89, 8.2], "600 K": [0.0068, 0.068, 0.67, 6.4], "900 K": [0.0056, 0.056, 0.56, 5.4]}}, "fermi_level_below_the_valence_band_top_eV": {"300 K": [-0.16, -0.1, -0.04, 0.03], "600 K": [-0.38, -0.26, -0.14, -0.01], "900 K": [-0.62, -0.44, -0.26, -0.07]}, "conductivity_mass_in_electron_masses": {"300 K": [5.8, 5.8, 5.9, 6.7], "600 K": [8.3, 8.3, 8.4, 9.0], "900 K": [10, 10, 10, 11]}, "seebeck_mass_in_electron_masses": {"300 K": [7.2, 7.2, 7.2, 7.1], "600 K": [6.0, 6.0, 6.0, 5.7], "900 K": [5.0, 5.0, 4.9, 4.7]}, "highest_power_factor_over_relaxation_time_1e10_W_per_m_K2_s": {"300 K": 12, "600 K": 15, "900 K": 16}, "doping_at_that_power_factor_per_cm3": {"300 K": 9e+20, "600 K": 1e+21, "900 K": 1e+21}, "seebeck_coefficient_at_that_power_factor_microvolt_per_K": {"300 K": 175, "600 K": 220, "900 K": 247}, "gap_of_these_bands_eV": 5.46}, "structure": {"cell": {"a": 8.311, "c": 5.051}, "sites": [["Sr", "3e", 0.4259, 0, 0], ["Al", "3f", 0.7512, 0, 0.5], ["Ge", "2d", "1/3", "2/3", 0.4771], ["Sb", "1a", 0, 0, 0], ["O", "2d", "1/3", "2/3", 0.8167], ["O", "6g", 0.0968, 0.2195, 0.7633], ["O", "6g", 0.1586, 0.6998, 0.334]], "relaxed_in": "r²SCAN", "starting_structure": "a calculated one from the Materials Cloud three-dimensional crystals database, as copied in the data set Massive Atomic Diversity"}, "ground_state": {"method": "r²SCAN", "program": "dft", "energy_above_hull_meV_per_atom": 0, "magnetic_order": "none"}, "notes_on_the_results": {"notes": ["The holes are so heavy that they may hop rather than move in bands, which the calculation assumes.", "The bands are r²SCAN's, corrected by a fit to HSE06's own levels at 36 k-points. Near the edges the fit misses a point that is left out of it by about 2 meV, on average.", "The bands have a gap of 5.46 eV, against a gap of 4.36 eV in r²SCAN with spin–orbit coupling.", "Within 0.3 eV of their top, the valence bands have maxima at a point near k = (0, 0, 0.33) (2 valleys), at M (one valley, 0.07 eV lower), at A (one valley, with one spin, 0.08 eV lower), at A (one valley, with one spin, 0.10 eV lower) and further off at other points. Here k is in the reciprocal axes of the conventional cell. Valleys with a barrier of under 15 meV between them count as one. Where the coupling parts the spins, a valley that is named for a point may lie beside it.", "The highest power factor is sought among the dopings of 10¹⁷ to 10²¹ per cm³ that give the coefficient the carriers' own sign, and leave the Fermi level within 0.5 eV of the gap. At 600 and 900 K it is still rising at one of those limits."], "on_the_method": {"known_error": "In our only tests with gaps over 1 eV in r²SCAN, on three oxides and TiCoSb, whose gaps reach 2.2 eV, it fell short of all 14 measured coefficients, typically by a third."}}, "run_times": {"this_property": ["r²SCAN+SOC single point with band energies, 5 runs (23 atoms, 36 k-points): from 21 s (bands at 3 k-points) to 72 s (bands at 52 k-points) on 16 vCPUs (AMD EPYC), summing to 3.4 min.", "Gaussian-process model of a hybrid's correction to the bands, 3 runs: 1 s each on 4 vCPUs (AMD EPYC), summing to 3 s.", "HSE06+SOC single point with band energies, 3 runs (23 atoms, 16 k-points, light settings): from 2.5 min (bands at 9 k-points) to 4.0 min (bands at 12 k-points) on 32 vCPUs (AMD EPYC), summing to 9.3 min.", "BoltzTraP2, band interpolation and Boltzmann transport (23 atoms, 32 bands, 51 irreducible k-points): 9 s on 4 vCPUs (AMD EPYC).", "BoltzTraP2, band interpolation and search for valleys (23 atoms, 32 bands, 51 irreducible k-points): 4 s on 4 vCPUs (AMD EPYC).", "Together these used 5.9 vCPU-hours."]}}